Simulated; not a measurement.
{"material": "amorphous Sc₀.₆Al₀.₄O₁.₅ on AlGaAs₂", "family": "amorphous insulators on silicon, germanium and other cubic channels", "design": {"channel": "AlGaAs2", "host": "Sc", "guest": "Al", "share": 0.4, "nitrogen": 0}, "what": "one periodic stack of amorphous Sc₀.₆Al₀.₄O₁.₅ and AlGaAs₂(001), with two interfaces", "formula": "Al47Ga24Sc35As40O99", "method": "A stack is periodic, with two abrupt interfaces on AlGaAs₂(001), and has no native oxide, interlayer, hydrogen or fixed charge. Both of the channel's faces end in Al and Ga. The insulator has just enough extra anions to take the electrons of the faces' cut bonds. The channel is an unstrained, ordered cell of eight atoms, and not a random alloy. The insulator was melted and quenched between the faces by the learned potential PET-MAD, with every mass set to 25 u, under restraints that keep the channel whole, its back bonds free of anions, the anions apart and the film unpolarised. Then r²SCAN relaxed it for up to about eight steps at one k-point, with the channel's inner planes held, and lined up the two sides by the potentials at their atoms. The insulator's edges are medians over 6 cells of the glass alone, which PET-MAD quenched and r²SCAN relaxed. They are from PBE0 with 1/ε∞ of exact exchange, in one snapshot of PET-MAD's zero-point and 300 K vibrations. The channel's edges are HSE06's at r²SCAN's lattice, with the valence edge raised as spin–orbit coupling raises r²SCAN's. The code is our DFT code, but for the channel's lattice and spin–orbit shift and the glass's ε∞, which are VASP's.", "check_against_measurements": {"summary": "This method failed its check, against internal photoemission from one group on 12 channels and photoemission from seven groups on silicon. Between channels, a change in the insulator's conduction edge over the channel's valence edge was 0.68 eV off (root mean square), where 0.5 was allowed and predicting no change gives 0.70. A change of insulator was 0.69 eV off for electrons, against 0.64, and 0.87 for holes, against 0.92. Without silica, both were about twice as far off as predicting no change. Against internal photoemission, the conduction edges of insulators other than silica lay 0.5 eV too low on silicon, on average, and 0.5 eV too high on germanium. Barriers for holes were 0.7 eV too high on average, and Al₂O₃'s and HfO₂'s on silicon 0.9 to 2.3 eV too high. Nine of the alloy channels weren't compared, SiGe among them. The channel's gap, which the barrier for electrons subtracts, is unchecked, as are the density, the permittivity and the bonds.", "properties": {}}, "caveats": ["The potential feels no long-range field, and it sets where the ions near the interface end up, and so the interface's dipole. Melting eight pairs again in r²SCAN moved their mean barriers by up to 0.7 eV, and the standard errors leave that out.", "A stack has a gap if r²SCAN gives it over 0.3 eV at its one k-point. The others are averaged in, and the mean is unsound if they are the majority.", "By our own rule, a cell is partly crystallised if its cations' strongest Bragg peak is over half a perfect crystal's. Glassy ones have 0.15 to 0.4 of it, and some lie between.", "The hybrid's gaps of these glasses can miss those of real films by about 2 eV either way. Silica's is 9.9 eV against a measured 8.9 (Afanas'ev and Stesmans, 2000)."], "this_stack": {"electron_barrier_ev": 1.993, "hole_barrier_ev": 2.723, "r2scan_gap_at_one_k_point_ev": 1.738}, "mean_of_all_stacks": {"electron_barrier_ev": 1.569, "hole_barrier_ev": 3.147, "percent_with_a_gap": 100.0}, "partly_crystallised": false, "strongest_bragg_peak_of_the_cations": 0.159, "mean_atom_of_the_channel_faces": {"bonds_to_insulator_anions": 1.938, "bonds_to_insulator_cations": 0.375, "bonds_along_the_face": 0.0, "share_with_under_four_bonds": 0.125}, "largest_force_left_ev_angstrom": 0.07, "quench_ps": 14.4, "structure_from_learned_potential": {"lattice_angstrom": [[11.347, 0.0, 0.0], [0.0, 11.347, 0.0], [0.0, 0.0, 32.159]], "sites_fractional": [["Al", 0.968, 0.9735, 0.4404], ["Ga", 0.2747, 0.2724, 0.4427], ["Al", 0.0, 0.4678, 0.4551], ["Ga", 0.2697, 0.7591, 0.4356], ["Al", 0.4796, 0.9706, 0.4525], ["Ga", 0.7723, 0.2616, 0.4362], ["Al", 0.4663, 0.4849, 0.4516], ["Ga", 0.7748, 0.7558, 0.4453], ["As", 0.1284, 0.3777, 0.4004], ["As", 0.3844, 0.1204, 0.4029], ["As", 0.1208, 0.8738, 0.3985], ["As", 0.3817, 0.6161, 0.3972], ["As", 0.6206, 0.384, 0.403], ["As", 0.8792, 0.1208, 0.3935], ["As", 0.6232, 0.871, 0.404], ["As", 0.8832, 0.6145, 0.4001], ["Al", 0.0055, 0.2528, 0.3533], ["Ga", 0.2509, 0.0047, 0.3553], ["Al", 0.9953, 0.7439, 0.354], ["Ga", 0.2488, 0.4992, 0.3533], ["Al", 0.5035, 0.2511, 0.3562], ["Ga", 0.744, 0.9958, 0.3542], ["Al", 0.5043, 0.7503, 0.3548], ["Ga", 0.7491, 0.5057, 0.3555], ["As", 0.1246, 0.125, 0.3087], ["As", 0.3754, 0.375, 0.3087], ["As", 0.1246, 0.625, 0.3087], ["As", 0.3754, 0.875, 0.3087], ["As", 0.6246, 0.125, 0.3087], ["As", 0.8754, 0.375, 0.3087], ["As", 0.6246, 0.625, 0.3087], ["As", 0.8754, 0.875, 0.3087], ["Al", 0.0, 0.0, 0.2646], ["Ga", 0.25, 0.25, 0.2646], ["Al", 0.0, 0.5, 0.2646], ["Ga", 0.25, 0.75, 0.2646], ["Al", 0.5, 0.0, 0.2646], ["Ga", 0.75, 0.25, 0.2646], ["Al", 0.5, 0.5, 0.2646], ["Ga", 0.75, 0.75, 0.2646], ["As", 0.1246, 0.375, 0.2205], ["As", 0.3754, 0.125, 0.2205], ["As", 0.1246, 0.875, 0.2205], ["As", 0.3754, 0.625, 0.2205], ["As", 0.6246, 0.375, 0.2205], ["As", 0.8754, 0.125, 0.2205], ["As", 0.6246, 0.875, 0.2205], ["As", 0.8754, 0.625, 0.2205], ["Al", 0.0, 0.25, 0.1764], ["Ga", 0.25, 0.0, 0.1764], ["Al", 0.0, 0.75, 0.1764], ["Ga", 0.25, 0.5, 0.1764], ["Al", 0.5, 0.25, 0.1764], ["Ga", 0.75, 0.0, 0.1764], ["Al", 0.5, 0.75, 0.1764], ["Ga", 0.75, 0.5, 0.1764], ["As", 0.1246, 0.125, 0.1323], ["As", 0.3754, 0.375, 0.1323], ["As", 0.1246, 0.625, 0.1323], ["As", 0.3754, 0.875, 0.1323], ["As", 0.6246, 0.125, 0.1323], ["As", 0.8754, 0.375, 0.1323], ["As", 0.6246, 0.625, 0.1323], ["As", 0.8754, 0.875, 0.1323], ["Al", 0.0043, 0.0004, 0.0878], ["Ga", 0.2539, 0.2448, 0.0891], ["Al", 0.0028, 0.5002, 0.0882], ["Ga", 0.2556, 0.7437, 0.0877], ["Al", 0.5037, 0.9997, 0.0881], ["Ga", 0.75, 0.2475, 0.0884], ["Al", 0.5087, 0.5001, 0.0856], ["Ga", 0.7487, 0.7474, 0.0871], ["As", 0.1294, 0.3723, 0.0448], ["As", 0.3861, 0.1311, 0.0451], ["As", 0.136, 0.8756, 0.042], ["As", 0.3911, 0.6396, 0.0401], ["As", 0.6357, 0.3692, 0.0416], ["As", 0.8821, 0.1292, 0.0442], ["As", 0.6267, 0.8758, 0.0431], ["As", 0.8764, 0.616, 0.0413], ["Al", 0.9973, 0.2608, 0.9992], ["Ga", 0.2803, 0.9923, 0.0016], ["Al", 0.9658, 0.7856, 0.0105], ["Ga", 0.2978, 0.4665, 0.0137], ["Al", 0.4915, 0.2703, 0.9956], ["Ga", 0.77, 0.9881, 0.0029], ["Al", 0.4948, 0.7915, 0.9886], ["Ga", 0.7822, 0.4613, 0.9945], ["Sc", 0.8899, 0.3532, 0.6858], ["O", 0.774, 0.3624, 0.6205], ["O", 0.2197, 0.2009, 0.4936], ["Sc", 0.375, 0.8824, 0.6223], ["O", 0.0665, 0.1873, 0.553], ["O", 0.9948, 0.4138, 0.7302], ["O", 0.731, 0.374, 0.727], ["Sc", 0.8723, 0.5019, 0.5992], ["Sc", 0.7975, 0.7934, 0.6946], ["O", 0.9065, 0.3649, 0.9727], ["O", 0.9827, 0.6365, 0.565], ["Sc", 0.5728, 0.3752, 0.6297], ["O", 0.6905, 0.1672, 0.7787], ["Sc", 0.7511, 0.3326, 0.7918], ["O", 0.1252, 0.2694, 0.7894], ["Al", 0.8216, 0.6435, 0.7839], ["O", 0.8549, 0.1801, 0.711], ["Sc", 0.8294, 0.8991, 0.9156], ["Sc", 0.0072, 0.8877, 0.7529], ["O", 0.5937, 0.3688, 0.527], ["Sc", 0.5377, 0.7577, 0.7703], ["Al", 0.6765, 0.1516, 0.9233], ["O", 0.0413, 0.0348, 0.709], ["Sc", 0.9904, 0.6012, 0.7095], ["Sc", 0.8133, 0.0351, 0.5081], ["Sc", 0.1391, 0.6023, 0.5252], ["O", 0.8817, 0.6883, 0.8367], ["Sc", 0.9974, 0.1803, 0.7601], ["O", 0.2532, 0.069, 0.9512], ["O", 0.0313, 0.2761, 0.6613], ["O", 0.4204, 0.7109, 0.6404], ["O", 0.5585, 0.7145, 0.9507], ["O", 0.922, 0.1263, 0.6219], ["Al", 0.2375, 0.8099, 0.7829], ["O", 0.4197, 0.2995, 0.6467], ["O", 0.9979, 0.3767, 0.583], ["Sc", 0.0778, 0.7538, 0.6163], ["O", 0.6133, 0.5169, 0.6665], ["Sc", 0.0495, 0.6586, 0.8208], ["O", 0.7887, 0.7305, 0.9141], ["O", 0.1973, 0.2924, 0.6077], ["Al", 0.4747, 0.4002, 0.7662], ["Sc", 0.2658, 0.7125, 0.6941], ["O", 0.9849, 0.0363, 0.7937], ["O", 0.2843, 0.1258, 0.6566], ["O", 0.5008, 0.0318, 0.5031], ["O", 0.7904, 0.2407, 0.9093], ["Sc", 0.2214, 0.9968, 0.6938], ["Sc", 0.8237, 0.892, 0.6084], ["O", 0.7368, 0.9641, 0.5582], ["Sc", 0.1938, 0.3355, 0.5441], ["O", 0.7275, 0.0233, 0.9483], ["Al", 0.3214, 0.0249, 0.8394], ["O", 0.383, 0.0699, 0.5855], ["Sc", 0.651, 0.211, 0.7146], ["O", 0.2236, 0.7066, 0.4874], ["O", 0.7888, 0.62, 0.726], ["O", 0.0847, 0.4182, 0.5028], ["Sc", 0.708, 0.9962, 0.7674], ["O", 0.3487, 0.1982, 0.8926], ["O", 0.2295, 0.6778, 0.8141], ["Sc", 0.3053, 0.8317, 0.5236], ["Sc", 0.1712, 0.1675, 0.9072], ["O", 0.9841, 0.8744, 0.5935], ["Sc", 0.5564, 0.9902, 0.5705], ["O", 0.5888, 0.041, 0.7209], ["Sc", 0.3636, 0.1187, 0.5261], ["O", 0.3706, 0.2825, 0.555], ["Sc", 0.6584, 0.5418, 0.5288], ["Al", 0.6114, 0.5532, 0.8208], ["Al", 0.5715, 0.9638, 0.8535], ["O", 0.0726, 0.4851, 0.8164], ["O", 0.3237, 0.9322, 0.7956], ["O", 0.7051, 0.1611, 0.4789], ["O", 0.757, 0.5048, 0.8023], ["O", 0.5637, 0.9335, 0.7982], ["O", 0.2132, 0.8476, 0.6493], ["O", 0.6147, 0.8078, 0.715], ["O", 0.41, 0.1357, 0.8141], ["O", 0.1768, 0.0502, 0.8583], ["O", 0.2398, 0.3531, 0.7038], ["Al", 0.9212, 0.0762, 0.6757], ["O", 0.3626, 0.7151, 0.7518], ["Al", 0.1171, 0.0924, 0.5141], ["O", 0.8333, 0.4774, 0.5322], ["O", 0.4785, 0.6375, 0.8172], ["O", 0.9054, 0.2785, 0.8062], ["O", 0.3946, 0.9222, 0.6992], ["O", 0.9719, 0.7514, 0.6769], ["O", 0.3772, 0.3723, 0.4725], ["Al", 0.0467, 0.9736, 0.8396], ["O", 0.8129, 0.2083, 0.5441], ["O", 0.5565, 0.5299, 0.7527], ["O", 0.6486, 0.6065, 0.8717], ["Al", 0.6672, 0.6336, 0.926], ["O", 0.0367, 0.1951, 0.952], ["O", 0.6422, 0.2173, 0.6548], ["O", 0.9611, 0.9513, 0.8831], ["O", 0.8323, 0.8876, 0.7484], ["O", 0.5464, 0.1844, 0.9544], ["O", 0.0948, 0.8479, 0.8109], ["O", 0.2794, 0.4954, 0.5473], ["O", 0.7582, 0.6796, 0.4983], ["Sc", 0.1425, 0.4183, 0.658], ["O", 0.8841, 0.88, 0.9811], ["Al", 0.3436, 0.2389, 0.6955], ["O", 0.2197, 0.7262, 0.5694], ["O", 0.4946, 0.5504, 0.5003], ["Sc", 0.4812, 0.2409, 0.8526], ["Al", 0.662, 0.2329, 0.5262], ["Sc", 0.933, 0.3289, 0.526], ["Al", 0.5467, 0.9242, 0.6868], ["Sc", 0.4193, 0.0597, 0.9285], ["O", 0.0401, 0.2964, 0.8816], ["O", 0.6055, 0.1643, 0.5711], ["Sc", 0.3292, 0.6044, 0.5982], ["O", 0.5918, 0.1124, 0.8775], ["O", 0.3759, 0.8614, 0.4633], ["O", 0.9987, 0.609, 0.4817], ["O", 0.8488, 0.8979, 0.4645], ["O", 0.4852, 0.4996, 0.5875], ["Sc", 0.7567, 0.1902, 0.6077], ["O", 0.9698, 0.6862, 0.7657], ["Al", 0.6728, 0.5174, 0.7174], ["O", 0.1649, 0.5833, 0.7205], ["O", 0.2955, 0.1233, 0.733], ["O", 0.3823, 0.369, 0.9827], ["O", 0.176, 0.8407, 0.7328], ["Al", 0.0351, 0.3394, 0.8281], ["O", 0.2054, 0.5848, 0.6396], ["O", 0.8914, 0.3518, 0.4626], ["O", 0.6864, 0.7142, 0.8012], ["O", 0.335, 0.4546, 0.7803], ["O", 0.9912, 0.0551, 0.487], ["Al", 0.8907, 0.6218, 0.5196], ["O", 0.733, 0.76, 0.6375], ["O", 0.4245, 0.9591, 0.8755], ["Al", 0.0391, 0.2357, 0.6072], ["O", 0.7028, 0.506, 0.9509], ["Al", 0.7439, 0.7305, 0.8577], ["O", 0.2271, 0.9901, 0.5245], ["Al", 0.9303, 0.2819, 0.9217], ["Sc", 0.1632, 0.4222, 0.7563], ["Sc", 0.4265, 0.0454, 0.758], ["O", 0.7081, 0.5905, 0.5842], ["Al", 0.3481, 0.6043, 0.7924], ["O", 0.8183, 0.9621, 0.6662], ["Al", 0.4354, 0.4263, 0.536], ["O", 0.6989, 0.8852, 0.8663], ["Sc", 0.5983, 0.6546, 0.6267], ["O", 0.5487, 0.9395, 0.6325], ["O", 0.4094, 0.9151, 0.9754], ["Al", 0.3368, 0.2073, 0.6119], ["O", 0.44, 0.8448, 0.5642], ["O", 0.4778, 0.2788, 0.7312], ["O", 0.9568, 0.5051, 0.6557], ["O", 0.5552, 0.3808, 0.8167]]}, "structure_after_r2scan": {"lattice_angstrom": [[11.347, 0.0, 0.0], [0.0, 11.347, 0.0], [0.0, 0.0, 32.159]], "sites_fractional": [["Al", 0.9602, 0.9739, 0.4392], ["Ga", 0.2651, 0.2717, 0.4412], ["Al", 0.9863, 0.4676, 0.4531], ["Ga", 0.2628, 0.758, 0.4328], ["Al", 0.4699, 0.9717, 0.4503], ["Ga", 0.7633, 0.2567, 0.4343], ["Al", 0.4591, 0.4839, 0.4487], ["Ga", 0.7661, 0.7551, 0.4426], ["As", 0.1219, 0.3786, 0.3996], ["As", 0.3776, 0.1217, 0.4018], ["As", 0.115, 0.8752, 0.3976], ["As", 0.3765, 0.6162, 0.3952], ["As", 0.6157, 0.3829, 0.4017], ["As", 0.8748, 0.1203, 0.3921], ["As", 0.6168, 0.8713, 0.4029], ["As", 0.8772, 0.6143, 0.3985], ["Al", 0.0034, 0.2512, 0.3529], ["Ga", 0.2479, 0.003, 0.3548], ["Al", 0.9937, 0.743, 0.3536], ["Ga", 0.2456, 0.4969, 0.3526], ["Al", 0.5005, 0.2493, 0.3556], ["Ga", 0.7413, 0.9933, 0.3536], ["Al", 0.5016, 0.7489, 0.354], ["Ga", 0.746, 0.5021, 0.3545], ["As", 0.1246, 0.125, 0.3087], ["As", 0.3754, 0.375, 0.3087], ["As", 0.1246, 0.625, 0.3087], ["As", 0.3754, 0.875, 0.3087], ["As", 0.6246, 0.125, 0.3087], ["As", 0.8754, 0.375, 0.3087], ["As", 0.6246, 0.625, 0.3087], ["As", 0.8754, 0.875, 0.3087], ["Al", 0.0, 0.0, 0.2646], ["Ga", 0.25, 0.25, 0.2646], ["Al", 0.0, 0.5, 0.2646], ["Ga", 0.25, 0.75, 0.2646], ["Al", 0.5, 0.0, 0.2646], ["Ga", 0.75, 0.25, 0.2646], ["Al", 0.5, 0.5, 0.2646], ["Ga", 0.75, 0.75, 0.2646], ["As", 0.1246, 0.375, 0.2205], ["As", 0.3754, 0.125, 0.2205], ["As", 0.1246, 0.875, 0.2205], ["As", 0.3754, 0.625, 0.2205], ["As", 0.6246, 0.375, 0.2205], ["As", 0.8754, 0.125, 0.2205], ["As", 0.6246, 0.875, 0.2205], ["As", 0.8754, 0.625, 0.2205], ["Al", 0.0, 0.25, 0.1764], ["Ga", 0.25, 0.0, 0.1764], ["Al", 0.0, 0.75, 0.1764], ["Ga", 0.25, 0.5, 0.1764], ["Al", 0.5, 0.25, 0.1764], ["Ga", 0.75, 0.0, 0.1764], ["Al", 0.5, 0.75, 0.1764], ["Ga", 0.75, 0.5, 0.1764], ["As", 0.1246, 0.125, 0.1323], ["As", 0.3754, 0.375, 0.1323], ["As", 0.1246, 0.625, 0.1323], ["As", 0.3754, 0.875, 0.1323], ["As", 0.6246, 0.125, 0.1323], ["As", 0.8754, 0.375, 0.1323], ["As", 0.6246, 0.625, 0.1323], ["As", 0.8754, 0.875, 0.1323], ["Al", 0.0029, 0.0011, 0.0875], ["Ga", 0.2533, 0.2452, 0.089], ["Al", 0.0015, 0.5011, 0.0877], ["Ga", 0.2544, 0.7445, 0.088], ["Al", 0.5031, 0.0001, 0.0877], ["Ga", 0.7498, 0.248, 0.0883], ["Al", 0.5081, 0.5004, 0.0854], ["Ga", 0.7485, 0.7471, 0.0869], ["As", 0.1278, 0.372, 0.0443], ["As", 0.3829, 0.1301, 0.044], ["As", 0.1324, 0.8741, 0.0418], ["As", 0.3899, 0.6411, 0.04], ["As", 0.6339, 0.369, 0.0408], ["As", 0.8805, 0.1292, 0.0431], ["As", 0.6253, 0.8746, 0.0424], ["As", 0.8727, 0.615, 0.0402], ["Al", 0.9946, 0.2634, 0.9985], ["Ga", 0.2752, 0.9897, 0.0011], ["Al", 0.962, 0.7854, 0.0097], ["Ga", 0.2956, 0.4684, 0.0134], ["Al", 0.4873, 0.2706, 0.9954], ["Ga", 0.7673, 0.9879, 0.0018], ["Al", 0.4925, 0.7904, 0.9883], ["Ga", 0.7775, 0.4619, 0.9925], ["Sc", 0.878, 0.353, 0.6871], ["O", 0.7322, 0.3674, 0.6023], ["O", 0.2062, 0.2019, 0.4915], ["Sc", 0.357, 0.8823, 0.6192], ["O", 0.058, 0.1882, 0.5525], ["O", 0.9844, 0.4187, 0.7281], ["O", 0.7176, 0.3757, 0.7255], ["Sc", 0.8492, 0.5024, 0.596], ["Sc", 0.781, 0.7938, 0.6935], ["O", 0.9049, 0.3677, 0.9717], ["O", 0.9661, 0.6331, 0.5625], ["Sc", 0.5592, 0.3715, 0.6242], ["O", 0.6702, 0.1669, 0.7738], ["Sc", 0.7321, 0.3323, 0.7906], ["O", 0.1103, 0.2714, 0.7866], ["Al", 0.8057, 0.6463, 0.7814], ["O", 0.841, 0.177, 0.7099], ["Sc", 0.824, 0.8989, 0.915], ["Sc", 0.996, 0.8914, 0.7519], ["O", 0.5777, 0.3652, 0.5206], ["Sc", 0.5182, 0.7775, 0.7733], ["Al", 0.6713, 0.1535, 0.9234], ["O", 0.0253, 0.0327, 0.7062], ["Sc", 0.9744, 0.6028, 0.706], ["Sc", 0.8008, 0.0316, 0.5062], ["Sc", 0.1245, 0.6029, 0.5217], ["O", 0.8681, 0.6914, 0.8331], ["Sc", 0.9829, 0.1792, 0.7582], ["O", 0.2449, 0.0621, 0.95], ["O", 0.0196, 0.2839, 0.6601], ["O", 0.4, 0.7043, 0.6363], ["O", 0.5569, 0.7139, 0.9503], ["O", 0.9092, 0.133, 0.6211], ["Al", 0.2284, 0.8137, 0.7799], ["O", 0.4097, 0.2877, 0.6459], ["O", 0.9726, 0.3736, 0.582], ["Sc", 0.0579, 0.7504, 0.6122], ["O", 0.6009, 0.5113, 0.6629], ["Sc", 0.0365, 0.6601, 0.8176], ["O", 0.7839, 0.7297, 0.9118], ["O", 0.1845, 0.3014, 0.606], ["Al", 0.459, 0.397, 0.7663], ["Sc", 0.258, 0.7208, 0.6897], ["O", 0.9806, 0.0377, 0.7924], ["O", 0.2574, 0.127, 0.6534], ["O", 0.4869, 0.0326, 0.5011], ["O", 0.7855, 0.2419, 0.9097], ["Sc", 0.2045, 0.994, 0.69], ["Sc", 0.796, 0.8804, 0.6064], ["O", 0.72, 0.9606, 0.5556], ["Sc", 0.1814, 0.3366, 0.5419], ["O", 0.7208, 0.0229, 0.9473], ["Al", 0.3153, 0.0194, 0.8385], ["O", 0.3657, 0.07, 0.5835], ["Sc", 0.6346, 0.2169, 0.7115], ["O", 0.2128, 0.7042, 0.4837], ["O", 0.7677, 0.624, 0.7244], ["O", 0.0695, 0.4178, 0.5011], ["Sc", 0.6883, 0.9944, 0.7585], ["O", 0.3394, 0.2027, 0.8956], ["O", 0.2157, 0.6763, 0.8077], ["Sc", 0.2921, 0.8309, 0.5201], ["Sc", 0.1646, 0.1645, 0.907], ["O", 0.9553, 0.8671, 0.5899], ["Sc", 0.5408, 0.9885, 0.5676], ["O", 0.5585, 0.0513, 0.7151], ["Sc", 0.3497, 0.1191, 0.524], ["O", 0.357, 0.2832, 0.5531], ["Sc", 0.6439, 0.5401, 0.5261], ["Al", 0.5987, 0.5612, 0.8189], ["Al", 0.5693, 0.9738, 0.8533], ["O", 0.0563, 0.4858, 0.8138], ["O", 0.3227, 0.9314, 0.7936], ["O", 0.6915, 0.1546, 0.4751], ["O", 0.7402, 0.5069, 0.7995], ["O", 0.5563, 0.9495, 0.7981], ["O", 0.1907, 0.8452, 0.6447], ["O", 0.6012, 0.8334, 0.7194], ["O", 0.3928, 0.1453, 0.8172], ["O", 0.1722, 0.0472, 0.8574], ["O", 0.229, 0.351, 0.7031], ["Al", 0.9031, 0.0738, 0.6734], ["O", 0.354, 0.7202, 0.7482], ["Al", 0.1044, 0.0937, 0.5131], ["O", 0.8176, 0.4778, 0.5282], ["O", 0.4641, 0.6423, 0.8148], ["O", 0.8899, 0.2806, 0.8029], ["O", 0.372, 0.9033, 0.6861], ["O", 0.9504, 0.7485, 0.6719], ["O", 0.3682, 0.3729, 0.4702], ["Al", 0.0405, 0.9746, 0.8385], ["O", 0.8001, 0.201, 0.539], ["O", 0.538, 0.5226, 0.7498], ["O", 0.6372, 0.6109, 0.87], ["Al", 0.6631, 0.6329, 0.9246], ["O", 0.0333, 0.1984, 0.951], ["O", 0.645, 0.2263, 0.6522], ["O", 0.9534, 0.9527, 0.8814], ["O", 0.8228, 0.8918, 0.7461], ["O", 0.5406, 0.1851, 0.9537], ["O", 0.0869, 0.8493, 0.8089], ["O", 0.268, 0.4957, 0.5422], ["O", 0.744, 0.6779, 0.4942], ["Sc", 0.1313, 0.4229, 0.6585], ["O", 0.8807, 0.8787, 0.9798], ["Al", 0.3262, 0.2335, 0.6928], ["O", 0.2028, 0.7262, 0.5651], ["O", 0.4832, 0.5526, 0.4968], ["Sc", 0.4683, 0.2479, 0.8564], ["Al", 0.6467, 0.2295, 0.5221], ["Sc", 0.9175, 0.3286, 0.5242], ["Al", 0.5252, 0.9271, 0.6832], ["Sc", 0.4129, 0.0589, 0.9295], ["O", 0.0297, 0.2961, 0.8792], ["O", 0.5907, 0.1638, 0.5678], ["Sc", 0.3095, 0.6024, 0.5935], ["O", 0.5868, 0.1203, 0.8765], ["O", 0.3669, 0.8615, 0.4602], ["O", 0.9843, 0.609, 0.4794], ["O", 0.8422, 0.895, 0.4619], ["O", 0.4745, 0.4995, 0.5829], ["Sc", 0.7447, 0.1916, 0.6024], ["O", 0.9554, 0.6873, 0.7621], ["Al", 0.655, 0.5174, 0.7149], ["O", 0.1522, 0.5819, 0.7129], ["O", 0.288, 0.1132, 0.7291], ["O", 0.3804, 0.3714, 0.9824], ["O", 0.1638, 0.8427, 0.7303], ["Al", 0.0198, 0.3397, 0.826], ["O", 0.1788, 0.5815, 0.6317], ["O", 0.8807, 0.3494, 0.4601], ["O", 0.6703, 0.7184, 0.7994], ["O", 0.3206, 0.4563, 0.7787], ["O", 0.9793, 0.0555, 0.4858], ["Al", 0.875, 0.622, 0.5171], ["O", 0.7005, 0.7579, 0.6401], ["O", 0.4215, 0.9635, 0.8748], ["Al", 0.0268, 0.2397, 0.6065], ["O", 0.7012, 0.5026, 0.9474], ["Al", 0.7336, 0.7345, 0.8564], ["O", 0.2147, 0.9902, 0.5218], ["Al", 0.9257, 0.2842, 0.9212], ["Sc", 0.1503, 0.4254, 0.7551], ["Sc", 0.4255, 0.0793, 0.7607], ["O", 0.6966, 0.6084, 0.579], ["Al", 0.3383, 0.6066, 0.7875], ["O", 0.7998, 0.9614, 0.6628], ["Al", 0.422, 0.4247, 0.5308], ["O", 0.69, 0.8874, 0.866], ["Sc", 0.5774, 0.6475, 0.6225], ["O", 0.5355, 0.9403, 0.6288], ["O", 0.4057, 0.9135, 0.9748], ["Al", 0.3195, 0.207, 0.6098], ["O", 0.4249, 0.8441, 0.5611], ["O", 0.4594, 0.2706, 0.7331], ["O", 0.9186, 0.5033, 0.6547], ["O", 0.5397, 0.3802, 0.8163]]}, "definitions": "The barrier for holes is the channel's valence edge less the insulator's, and that for electrons is the insulator's conduction edge less the channel's. By our own rule, the glass's valence edge passes over one filled level for every 20 anions, which in oxides usually puts it 0.2 to 0.7 eV under the highest, and with nitrogen can put it further. Its conduction edge passes over up to as many empty levels that are spread over fewer than ten atoms.", "run_times": ["r²SCAN and HSE06 on the channel's crystal in our DFT code (8 atoms): 41 s on 16 vCPUs (AMD EPYC).", "melt, quench and vibrations of the glass with PET-MAD, 6 runs (115 atoms): 2,468 to 2,528 s each on 4 vCPUs (AMD EPYC).", "r²SCAN relaxation of the glass in our DFT code, 6 runs (115 atoms): 87 to 407 s each on 16 vCPUs (AMD EPYC, Intel Xeon).", "levels of the glass in our DFT code, once with HSE06 and twice with dielectric-dependent PBE0, 6 runs (115 atoms): 326 to 812 s each on 16 vCPUs (AMD EPYC, Intel Xeon).", "melt and quench of the insulator on the channel with PET-MAD, 10 runs (245 atoms): 1,006 to 1,972 s each on 16 vCPUs (AMD EPYC).", "r²SCAN relaxation of the stack in our DFT code, 10 runs (245 atoms): 187 to 433 s each on 16 vCPUs (Intel Xeon)."]}